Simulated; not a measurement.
{"series": "Al(CH3CH(CH2)CH3)(CH3CH(CH3)O)* (CH3CH(CH2)CH3 is isobutyl, C4H9), on the clean faces of conductors", "what_changes": "the face", "about": "These values are gathered from the members' own records, and the series may have further members that aren't given here. A pair of members is compared in the methods that have both. The methods disagree on it if two put it in opposite orders, each by more than any stated margin, and it's otherwise too close to tell if one is within that margin. Signs are counted likewise. A percentage is null where the mean size is within the margin. Agreement between methods doesn't show that they're right.", "quantities": [{"quantity": "the energy of Al(solid) + 7 CH4(g) + H2O(g) → Al(CH3CH(CH2)CH3)(CH3CH(CH3)O)* + 7 H2(g), in eV", "methods_and_checks": ["Plane-wave PAW DFT. rev-vdW-DF2 made the structures and vibrations, from starts that learned potentials proposed, and r²SCAN+rVV10, optB88-vdW and RPBE are single points on those structures. optB88-vdW is close kin to rev-vdW-DF2, so their agreement shows little, and RPBE has no dispersion, so it binds large fragments too weakly. A star marks what is adsorbed. Each fragment is alone in its cell on a clean face, where a film that grows is crowded and rough. Energies are electronic, with no zero-point energy unless they say so. Against 9 binding energies of H, O and small molecules on Ru, Rh and Ir, derived from measurements, the mean absolute error was 0.33 eV (29% of the mean size) in rev-vdW-DF2, 0.49 (43%) in r²SCAN+rVV10, 0.33 (29%) in optB88-vdW and 0.29 (25%) in RPBE. In rev-vdW-DF2, all of them were too strong. RPBE's error is mostly that of NH₃ and two alkanes, which it binds too weakly or not at all. In rev-vdW-DF2, 7 differences between them of over 0.2 eV (0.61 on average) were 25% off, and 100% had the right sign. So rev-vdW-DF2 missed our pass mark (0.2 eV and 25%, with differences under 50% off and 85% right in sign). Trends between faces are barely tested. No measured case had a halogen, a precursor or a large ligand, or was on Mo or a compound. In all 26 whole reactions that were checked against tabulated enthalpies (of metal halides, carbonyls and RuO₄), all four methods put the way from the gaseous precursor to the film too far uphill, by a mean 1.6 to 1.9 eV a molecule (47% to 57% of the mean size). Their spread doesn't show this error, and how it's shared among the steps is unknown."], "members": [{"member": "Al₃Ti(110)", "rev-vdW-DF2": 1.97, "r²SCAN+rVV10": 2.43, "optB88-vdW": 1.68, "RPBE": 4.31}, {"member": "γ-TiAl(110)", "rev-vdW-DF2": 1.92, "r²SCAN+rVV10": 2.34, "optB88-vdW": 1.62, "RPBE": 4.23}], "agreement": {"margin": 0.05, "all methods but RPBE": {"on_each_member's_sign": {"agree": 2, "disagree": 0}, "on_each_pair's_order": {"agree": 0, "disagree": 0, "too_close_to_tell": 1}}, "all methods": {"on_each_member's_sign": {"agree": 2, "disagree": 0}, "on_each_pair's_order": {"agree": 0, "disagree": 0, "too_close_to_tell": 1}}, "r²SCAN+rVV10 against rev-vdW-DF2": {"on_each_member's_sign": {"agree": 2, "disagree": 0}, "on_each_pair's_order": {"agree": 0, "disagree": 0, "too_close_to_tell": 1}, "mean_difference": 0.44, "mean_absolute_difference_as_percent_of_the_mean_size": 22.6, "mean_absolute_difference_in_changes_between_members_as_percent_of_their_mean_size": 80.0}, "optB88-vdW against rev-vdW-DF2": {"on_each_member's_sign": {"agree": 2, "disagree": 0}, "on_each_pair's_order": {"agree": 0, "disagree": 0, "too_close_to_tell": 1}, "mean_difference": -0.295, "mean_absolute_difference_as_percent_of_the_mean_size": 15.2, "mean_absolute_difference_in_changes_between_members_as_percent_of_their_mean_size": 20.0}, "RPBE against rev-vdW-DF2": {"on_each_member's_sign": {"agree": 2, "disagree": 0}, "on_each_pair's_order": {"agree": 0, "disagree": 0, "too_close_to_tell": 1}, "mean_difference": 2.33, "mean_absolute_difference_as_percent_of_the_mean_size": 119.5, "mean_absolute_difference_in_changes_between_members_as_percent_of_their_mean_size": 60.0}}}]}